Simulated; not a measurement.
{"formula": "RbBaNbS4", "space_group": "P2_1/m", "property": "effective masses", "method": {"name": "r²SCAN+rVV10 without spin–orbit coupling or phonons, as the bare bands' conductivity masses, averaged over each edge's carriers at 300 K", "program": "The DFT code and BoltzTraP2 26.3.1", "known_error": "In our tests against HSE06 with spin–orbit coupling, r²SCAN's mean masses were 8% off for the electrons of 12 semiconductors and 13% off for the holes of nine, which were mostly too light."}, "notes": ["A carrier's mass is the harmonic mean over directions.", "The distance to the next band is the least at one k-point, among the states within 0.1 eV of the edge.", "Coordinates of k are in the reciprocal axes of the conventional cell.", "The remaining notes are on the crystal's structure and ground state.", "The gap in r²SCAN+rVV10 is typically 20 to 30% too narrow, by our tests."], "caution": "The crystal's structure or ground state is in some doubt; see the notes after the results.", "structure": {"cell": {"a": 7.173, "b": 6.92, "c": 9.107, "beta": 108.1}, "sites": [["Rb", "2e", 0.2034, 0.25, 0.4271], ["Ba", "2e", 0.2694, 0.25, 0.9507], ["Nb", "2e", 0.7007, 0.25, 0.7973], ["S", "2e", 0.8776, 0.25, 0.0535], ["S", "2e", 0.9032, 0.25, 0.6486], ["S", "4f", 0.5041, 0.008, 0.2489]], "relaxed_in": "r²SCAN+rVV10", "starting_structure": "a calculated one from the Alexandria database"}, "values": {"electron_mass_mₑ": 1.4, "electron_masses_by_direction_mₑ": {"along b": 0.76, "at 10° from c": 1.8, "at 10° from the normal to the bc plane": 3.5}, "electron_density_of_states_mass_mₑ": 1.7, "effective_density_of_conduction_states_at_300_K_per_cm3": 5.5e+19, "conduction_bottom_at": "Γ", "distance_to_the_next_conduction_band_eV": 0.29, "hole_mass_mₑ": 1.7, "hole_masses_by_direction_mₑ": {"along b": 0.72, "at 13° from [10−1]": 3.2, "along [101]": 14}, "hole_density_of_states_mass_mₑ": 4.2, "effective_density_of_valence_states_at_300_K_per_cm3": 2.2e+20, "valence_top_at": "near k = (0.3, 0, 0.11)", "distance_to_the_next_valence_band_eV": 0.0}, "ground_state": {"method": "r²SCAN+rVV10", "program": "dft", "energy_above_hull_meV_per_atom": 23, "magnetic_order": "none"}, "notes_on_the_results": {"notes": ["The remaining notes are on the crystal's structure and ground state.", "The crystal lies 23 meV per atom above another structure of this formula, one built by analogy with a form of RbBaTaS₄, in space group Pnma."]}, "run_times": {"this_property": ["r²SCAN+rVV10 single point with band energies, 5 runs (14 atoms, 24 k-points): from 10 s (bands at 40 k-points) to 28 s (bands at 239 k-points) on 16 vCPUs (AMD EPYC), summing to 90 s.", "r²SCAN+rVV10 single point with band energies, 2 runs (14 atoms, 24 k-points): 7 s (bands at 1 k-point) and 9 s (bands at 14 k-points) on 4 vCPUs (AMD EPYC).", "BoltzTraP2, band interpolation and Boltzmann transport (14 atoms, 10 bands, 514 irreducible k-points): 15 s on 4 vCPUs (Intel Xeon).", "Together these used 26 vCPU-minutes."]}}